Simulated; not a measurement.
{"film": "amorphous In–Ga–Zn oxide (In:Ga:Zn = 4:2:3)", "defect": "an oxygen vacancy", "method": "Plane-wave PAW DFT in VASP 6.6.1, with the potentials In_d, Ga_d_GW, Zn, O and H, at 450 eV, in a periodic amorphous cell of about 72 metal atoms, made self-consistent at the one k-point (¼, ¼, ¼). Each run begins with a rough one in PBEsol, which in a charged cell gives a BRMIX warning, as it starts from neutral atoms. Every run is a single point at a structure that r²SCAN relaxed in our DFT code, in a cell that a learned potential had quenched. A defect's structure is a minimum from a search about one site. It needn't be the lowest there, nor its charge the stable one. The cell has one defect for about 100 O, and a uniform background cancels any charge. Its O are matched to the perfect film's by the least movement, which also names any vacant site, and a distance from the defect is from the nearest of that site and its H. r²SCAN and LAK are meta-GGAs, and HSE06 is a screened hybrid. A hyperfine coupling, as ESR or ENDOR sees it, is between the cell's one unpaired electron and a nucleus, with the atoms at rest, scalar relativity and no spin–orbit coupling. It has an isotropic (Fermi contact) part and a dipolar one, and its principal values include both. The core's polarisation is included for O, and left out for the metals. The nuclear g-factors are 5.586 for ¹H, −0.758 for ¹⁷O, 1.231 for ¹¹⁵In, 1.344 for ⁶⁹Ga and 0.350 for ⁶⁷Zn, from PySCF's table. An atom's spin is that within its own sphere, so the atoms' spins add up to less than one, and H's small sphere holds only about 37% of a neutral H atom's. The spread is the share of the atoms over which the spin lies, by the participation ratio of their spins' sizes. The pattern's standard deviation is that in field of all the ESR lines together, resolved splittings included, from the couplings of all the cell's In, Ga and H, taken as those isotopes, over all directions, at a g of 2 and in a much greater field. It isn't one line's width, and where one nucleus gives most of it, ESR may see separate lines. In, Ga and Zn count as bonded to O within 2.65, 2.35 and 2.5 Å, and to H within 2.45, 2.2 and 2.25, and H to O within 1.3.", "film's_making": "The film is modelled by 6 cubic, periodic and stoichiometric cells of 168 atoms, with no surface and no hydrogen of their own. A learned potential cooled each from a melt, at 10 K/ps from 1,900 to 700 K, at no pressure. 2 more of this film's cells were dropped for beginning to crystallise. r²SCAN relaxed the cells to zero pressure, though a cube keeps a shear stress of about 1 GPa, and aged them: it put a vacancy (neutral, and +2) or a proton at each O, or a hydride beside each metal atom, relaxed, undid that and relaxed again, and kept any form that was over 0.04 eV lower with no O–O or metal–metal bond. A wider search can still find lower ones. A sputtered or ALD film isn't made so, and its structure may differ.", "known_errors": "Such a form is almost never the stable one, and many sites have none. Of about 2,100, 99% lay over the mean of the two neighbouring charges in HSE06, and a neutral H atom by 1.7 to 3.2 eV. In eight small radicals in r²SCAN, each element's largest principal values were on average within 3% of those of PySCF with all electrons. In another, whose spin lies in a p orbital of O, r²SCAN's isotropic part there was 50% too large, and HSE06's 4%. At a Zn with spin in its d shell, the core's term that is left out can exceed the isotropic coupling. In six defects' cells in r²SCAN, four k-points moved the largest isotropic coupling by at most 3%, though in three the gap closed, so a larger cell, which wasn't tried, might not hold the electron so. LAK's and HSE06's values are at r²SCAN's structure, and would differ at their own. No second code has repeated a film.", "lab_check": "Against the largest principal values at ten nuclei, of interstitial Zn in ZnSe, H in CaF₂, muonium in MgO and the radicals ZnH, GaO and InO, HSE06's median miss was 5%, with eight within 30%, which passes our bars of 15% and three quarters. r²SCAN's was 5%, and LAK's 6%. But the only Ga and In among them, in GaO and InO, were 46 and 68% too small in HSE06, 30 and 44% in r²SCAN, and 10 and 12% in LAK. We found no measured coupling of a vacancy, or in a film.", "series": "Hyperfine couplings: oxygen vacancies in amorphous In–Ga–Zn oxide (In:Ga:Zn = 4:2:3)", "cell": {"name": "cell 5, site 151", "atoms_with_no_defect": "In32 Ga16 Zn24 O96", "side_Å": 12.91, "film's_density_g/cm³": 6.04}, "charge": "+1", "metals_about_the_vacant_site_in_the_perfect_film": "In2Zn", "atoms_within_4_Å_of_the_defect_or_described_below,_by_their_numbers_in_this_cell,_xyz_in_Å": "the vacant site: 0.00 0.00 0.00; In 30: -1.79 -0.50 -0.62; Zn 48: 0.89 1.88 0.30; In 24: 1.03 -0.34 -1.86; O 160: 2.29 0.90 -0.62; O 109: -0.69 2.40 -0.49; O 158: -0.67 -1.50 -2.24; O 135: -2.55 0.10 1.29; O 83: 2.22 -2.18 -0.07; O 144: 0.27 1.30 -2.86; O 153: -1.12 -2.63 1.53; O 106: 1.49 2.18 2.04; O 104: -2.59 0.89 -2.03; O 90: -0.73 0.55 3.29; Ga 43: -1.27 2.29 -2.29; In 31: 3.39 -0.52 0.59; In 20: -2.00 1.96 2.23; Zn 57: 1.26 0.75 3.43; In 8: -1.94 -1.28 3.00; O 85: -3.31 -2.05 -0.44; O 77: 2.90 -0.36 2.68; Zn 66: -1.48 -1.51 -4.06; In 9: -4.56 -0.57 1.31", "about_this_form": ["In r²SCAN this form's highest filled level lies over the conduction edge or within 0.6 eV of it, so in a larger cell the band may take its electrons."], "electrons": "one more than O²⁻, OH⁻, H⁻ and H₂ need", "energy_over_the_mean_of_the_two_neighbouring_charges'_forms_in_HSE06_in_dft,_which_is_positive_if_this_form_is_never_the_stable_one_eV": 0.7, "spin's_spread": {"r²SCAN": 0.064, "LAK": 0.056, "HSE06": 0.048}, "atom_with_the_most_spin_in_its_sphere": {"r²SCAN": "In 30", "LAK": "In 30", "HSE06": "In 30"}, "nuclei,_which_are_any_H_and_the_atoms_with_the_most_spin_or_contact_density": [{"nucleus": "¹¹⁵In of atom 30", "neighbours": "O at 2.14, 2.15, 2.18 and 2.21 Å; nearest metal In at 3.09 Å", "from_the_defect_Å": 1.96, "in_the_perfect_film": "O at 2.02, 2.14, 2.17, 2.18 and 2.23 Å; nearest metal In at 3.10 Å", "moved_from_there_Å": 0.08, "spin_in_s,_p_and_d": {"r²SCAN": "0.102 0.047 0.006", "LAK": "0.110 0.054 0.004", "HSE06": "0.122 0.049 0.007"}, "isotropic_coupling_MHz": {"r²SCAN": 3223, "LAK": 3249, "HSE06": 3514}, "principal_values_MHz": {"r²SCAN": [3170, 3174, 3325], "LAK": [3187, 3194, 3366], "HSE06": [3455, 3460, 3627]}}, {"nucleus": "¹⁷O of atom 158", "neighbours_(and_how_many_O_each_metal_has)": "Zn at 1.99 Å (4 O), Zn at 2.00 Å (4 O), In at 2.10 Å (4 O), In at 2.21 Å (4 O)", "from_the_defect_Å": 2.78, "in_the_perfect_film": "Zn at 1.94 Å (4 O), Zn at 1.98 Å (4 O), In at 2.14 Å (5 O), In at 2.23 Å (5 O)", "moved_from_there_Å": 0.07, "spin_in_s,_p_and_d": {"r²SCAN": "0.015 0.082 0.000", "LAK": "0.015 0.089 0.000", "HSE06": "0.018 0.086 0.000"}, "isotropic_coupling_MHz": {"r²SCAN": -141, "LAK": -145, "HSE06": -158}, "principal_values_MHz": {"r²SCAN": [-124, -125, -175], "LAK": [-129, -129, -176], "HSE06": [-139, -141, -195]}}, {"nucleus": "¹¹⁵In of atom 24", "neighbours": "O at 2.07, 2.07, 2.10 and 2.16 Å; nearest metal In at 3.09 Å", "from_the_defect_Å": 2.15, "in_the_perfect_film": "O at 2.08, 2.09, 2.10, 2.14 and 2.21 Å; nearest metal Zn at 2.98 Å", "moved_from_there_Å": 0.12, "spin_in_s,_p_and_d": {"r²SCAN": "0.035 0.018 0.006", "LAK": "0.035 0.019 0.006", "HSE06": "0.042 0.020 0.007"}, "isotropic_coupling_MHz": {"r²SCAN": 1094, "LAK": 1015, "HSE06": 1191}, "principal_values_MHz": {"r²SCAN": [1069, 1072, 1141], "LAK": [985, 990, 1069], "HSE06": [1162, 1165, 1244]}}, {"nucleus": "¹⁷O of atom 135", "neighbours_(and_how_many_O_each_metal_has)": "In at 2.12 Å (6 O), In at 2.15 Å (4 O), In at 2.16 Å (5 O), In at 2.27 Å (6 O)", "from_the_defect_Å": 2.86, "in_the_perfect_film": "In at 2.08 Å (5 O), In at 2.16 Å (5 O), In at 2.18 Å (5 O), In at 2.24 Å (6 O)", "moved_from_there_Å": 0.09, "spin_in_s,_p_and_d": {"r²SCAN": "0.006 0.031 0.000", "LAK": "0.006 0.036 0.000", "HSE06": "0.007 0.033 0.000"}, "isotropic_coupling_MHz": {"r²SCAN": -57.4, "LAK": -57.8, "HSE06": -61.0}, "principal_values_MHz": {"r²SCAN": [-51.3, -51.5, -69.5], "LAK": [-51.2, -51.5, -70.5], "HSE06": [-54.3, -54.4, -74.3]}}, {"nucleus": "⁶⁷Zn of atom 66", "neighbours": "O at 1.88, 1.99, 2.02 and 2.13 Å; nearest metal Zn at 2.79 Å", "from_the_defect_Å": 4.58, "in_the_perfect_film": "O at 1.88, 1.94, 2.04 and 2.15 Å; nearest metal Zn at 2.78 Å", "moved_from_there_Å": 0.02, "spin_in_s,_p_and_d": {"r²SCAN": "0.006 0.004 0.001", "LAK": "0.006 0.004 0.001", "HSE06": "0.006 0.004 0.001"}, "isotropic_coupling_MHz": {"r²SCAN": 26.5, "LAK": 25.4, "HSE06": 24.8}, "principal_values_MHz": {"r²SCAN": [25.4, 25.6, 28.4], "LAK": [24.4, 24.6, 27.4], "HSE06": [23.8, 23.9, 26.7]}}, {"nucleus": "¹¹⁵In of atom 9", "neighbours": "O at 2.05, 2.12, 2.12, 2.15, 2.19 and 2.61 Å; nearest metal Zn at 3.12 Å", "from_the_defect_Å": 4.78, "in_the_perfect_film": "O at 2.03, 2.08, 2.10, 2.17 and 2.21 Å; nearest metal Zn at 3.09 Å", "moved_from_there_Å": 0.09, "spin_in_s,_p_and_d": {"r²SCAN": "0.003 0.001 0.000", "LAK": "0.003 0.001 0.000", "HSE06": "0.003 0.001 0.000"}, "isotropic_coupling_MHz": {"r²SCAN": 86.7, "LAK": 69.6, "HSE06": 75.1}, "principal_values_MHz": {"r²SCAN": [85.2, 85.4, 89.4], "LAK": [68.0, 68.1, 72.6], "HSE06": [73.5, 73.7, 78.1]}}], "ESR_pattern's_standard_deviation_mT": {"whole": {"r²SCAN": 349.7, "LAK": 349.6, "HSE06": 381.0}, "without_the_nucleus_that_adds_most": {"r²SCAN": 113.6, "LAK": 105.0, "HSE06": 122.9}}, "run_times": ["r²SCAN single point with spin, and hyperfine couplings, in VASP (167 atoms): 2,808 s on 16 vCPUs (AMD EPYC).", "LAK single point with spin, and hyperfine couplings, in VASP (167 atoms): 2,110 s on 16 vCPUs (AMD EPYC).", "HSE06 single point with spin, and hyperfine couplings, in VASP (167 atoms): 2,279 s on 32 vCPUs (Intel Xeon)."]}